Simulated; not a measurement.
{"formula": "PtGe3P2", "space_group": "P1", "property": "band gap", "method": {"name": "HSE06, without phonons or spin–orbit coupling, but for the values that name the coupling", "program": "dft", "known_error": "In our tests on nine compounds of Pd, Pt or Ir without moments, none an oxide, fluoride or chloride, HSE06 missed the measured gap by 0.3 eV on average, either way."}, "notes": ["HSE06's band edges were sought on its k-mesh, at points where the ground state's bands lie at or near their edges, and where its own levels pointed to a narrower gap. So a place that symmetry doesn't fix is usually taken from those bands, and is only rough.", "The change that spin–orbit coupling makes to the gap is from HSE06 made self-consistent with it.", "Coordinates of k are in the reciprocal axes of the conventional cell."], "structure": {"cell": {"a": 5.017, "b": 5.652, "c": 8.308, "alpha": 91.63, "beta": 93.28, "gamma": 108.49}, "sites": [["Pt", "1a", 0, 0, 0], ["Pt", "1a", 0.1477, 0.2831, 0.4434], ["Ge", "1a", 0.2032, 0.7261, 0.8415], ["Ge", "1a", 0.3245, 0.0293, 0.2495], ["Ge", "1a", 0.5024, 0.2961, 0.6769], ["Ge", "1a", 0.7044, 0.6121, 0.1135], ["Ge", "1a", 0.8173, 0.8826, 0.5189], ["Ge", "1a", 0.8197, 0.2447, 0.1978], ["P", "1a", 0.3332, 0.3879, 0.9247], ["P", "1a", 0.4353, 0.6684, 0.3334], ["P", "1a", 0.6516, 0.968, 0.7687], ["P", "1a", 0.9486, 0.5424, 0.6035]], "relaxed_in": "r²SCAN", "starting_structure": "a calculated one from the Alexandria database"}, "values": {"band_gap_eV": 0.43, "gap_type": "indirect", "valence_top_at": "near k = (−0.59, 0.33, 0.2)", "conduction_bottom_at": "Γ", "least_direct_gap_eV": 0.94, "least_direct_gap_at": "near k = (0.31, 0.06, −0.53)", "band_gap_with_spin_orbit_eV": 0.43, "least_direct_gap_with_spin_orbit_eV": 0.96}, "ground_state": {"method": "r²SCAN", "program": "dft", "energy_above_hull_meV_per_atom": 81, "band_gap_eV": 0.18, "band_gap_with_spin_orbit_eV": 0.18, "magnetic_order": "none"}, "run_times": {"this_property": ["HSE06 single point with band energies, 4 runs (12 atoms): from 16 s (18 k-points, bands at 2 k-points) to 51 s (80 k-points, bands at 15 k-points) on 16 vCPUs (AMD EPYC), summing to 2.8 min.", "HSE06+SOC single point with band energies (12 atoms, 18 k-points, bands at 2 k-points): 2.2 min on 16 vCPUs (AMD EPYC).", "Together these used 80 vCPU-minutes."]}}